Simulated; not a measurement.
{"formula": "CoCl2", "space_group": "P2_1/m", "property": "the electronic and static permittivities, Born charges and optical vibrations at Γ", "method": {"name": "the dielectric response, starting from the crystal as relaxed in PBEsol", "program": "our DFT code", "run_in": "PBEsol", "as_run": ["Our DFT code calculated the response to a field and the vibrations at Γ by perturbation theory in PBEsol, for the relaxed crystal, in its magnetic order."], "by_quantity": ["birefringence: PBEsol, of the electrons alone, at long wavelengths; in size", "refractive index: PBEsol, of the electrons alone, at long wavelengths"], "in_general": "Perturbation theory gives the electronic permittivity and, except in most magnets, the Born charges. Where it can't take the ground state's functional, another stands in. Harmonic vibrations give the ions' part. Against measurements, r²SCAN's electronic permittivity was typically 5% off (HSE06's 2%), at worst 31% high or 66% low, and the top frequency 3%. Across 120 crystals, r²SCAN's static permittivity was typically 4% off below 20, and 21% above. Our DFT code gives the electrons' response and force constants. A repeat uses VASP. Our own scripts take slopes where runs give only forces or Berry phases, impose symmetry and sum rules, find the modes, and apply Gonze and Lee's formulas.", "caveats": ["In our tests r²SCAN's ε∞ was 7% above measurement in GaAs, but 29% in Cu₂O, whose band edge has d states."]}, "notes": ["Our DFT code calculated the response to a field and the vibrations at Γ by perturbation theory in PBEsol, for the relaxed crystal, in its magnetic order."], "caution": "Some of these results are doubtful; see the notes after them.", "structure": {"cell": {"a": 5.701, "b": 3.446, "c": 6.57, "beta": 107.31}, "sites": [["Co", "2e", 0.217, 0.25, 0.4998], ["Cl", "2e", 0.5227, 0.25, 0.3018], ["Cl", "2e", 0.9892, 0.25, 0.7328]], "relaxed_in": "PBEsol", "starting_structure": "a measured one from the Crystallography Open Database"}, "values": {"electronic_permittivity": 11.48, "static_permittivity": 12.6, "refractive_index": 3.388, "birefringence": 2.644, "lowest_optical_vibration_at_Γ_in_cm⁻¹": 105, "highest_vibration_at_Γ_without_the_longitudinal_shift_in_cm⁻¹": 305, "highest_vibration_at_Γ_with_the_longitudinal_shift_in_cm⁻¹": 310}, "notes_on_the_results": {"notes": ["Electronic permittivity ε∞, with the ions held: 20.19 along b, and from 3.42 to 10.82 in the plane of a and c, with a mean of 11.48. Well below the gap and above the vibrations, the mean gives a refractive index of 3.388, and the birefringence is 2.644. Light that passes straight through the layers has indices of 3.290 and 4.493, which differ by 1.204. In PBEsol, whose gaps are usually too narrow, the least direct gap is only 0.43 eV, so the index and the figures that follow from it may be too large. In our tests r²SCAN's ε∞ was 7% above measurement in GaAs, but 29% in Cu₂O, whose band edge has d states.", "Born charges in e, as means over directions: Co +1.08 (principal values +0.65, +0.73 and +1.86), Cl1 −0.90 (principal values −1.28, −1.05 and −0.38), Cl2 −0.18 (principal values −0.60, −0.33 and +0.40).", "Static permittivity, with the ions free and the cell held: 21.3 along b, and from 3.62 to 12.9 in the plane of a and c, with a mean of 12.6. For a field straight across the layers it is 3.62. Of the 1.13 that the ions add to the mean, 0.41 comes from the vibration at 223 cm⁻¹ (kinetic energy 52% Co and 48% Cl), 0.29 from that at 166 cm⁻¹ (100% Cl) and 0.25 from that at 158 cm⁻¹ (90% Cl and 10% Co). The polar vibrations' mean frequency, weighted by what each adds and taken over inverse squares, is 189 cm⁻¹.", "Optical vibrations at Γ, without the longitudinal shift, in cm⁻¹: 105, 107, 136, 158*, 163, 166*, 187, 219*, 223*, 236, 239, 249, 258*, 293, 305*. Those marked * are infrared-active. The lowest one's kinetic energy is 68% Co and 32% Cl, and the highest one's 57% Cl and 43% Co. With the field that a long polar wave brings, the highest frequency in any direction is 310 cm⁻¹."], "on_the_method": {"caveats": ["In PBEsol, whose gaps are usually too narrow, the least direct gap is only 0.43 eV, so the index and the figures that follow from it may be too large."]}}, "run_times": {"this_calculation": ["Our DFT code, PBEsol DFPT Γ-point phonons, permittivity and Born charges with their ground state (12 atoms, 160 k-points, 384-point k-mesh for the field's response in a reduced basis, spin-polarised): 23 min on 16 vCPUs (Intel Xeon)."]}}